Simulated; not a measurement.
{"formula": "Sc2ZrO", "space_group": "P6_3/mmc", "property": "surface energy and work function", "of": {"face": "(1 0 -1 1)", "terminations": ["Sc, with O at 1.13 Å beneath it as cut", "Zr, with Sc at 0.45 Å and O at 1.13 Å beneath it as cut"]}, "method": {"name": "r²SCAN on a slab", "program": "dft", "known_error": "In our r²SCAN tests on four faces of Fe and Ni, work functions were 0.25 to 1.0 eV too low, and Fe's mean surface energy matched measurement; other magnets' are untested."}, "notes": ["The slab was started in the crystal's magnetic order, and no other was tried at the face.", "The surface stress is rough: in our test on one face of a metal, it went from 0.8 to 1.9 N/m with the mesh and the thickness.", "The cut isn't flat, but goes round some atoms.", "The cut breaks 23.4 Sc–Sc (3.18 Å), 9.8 Sc–Zr (3.24 Å), 7.8 Sc–O (2.25 Å) and 7.8 Zr–Zr (3.18 Å) bonds per nm², for the two new faces together.", "The slab's two sides differ, so its energy and stress are their means, and any pair of numbers is in the order of the terminations.", "The slab is bare and stoichiometric. A learned potential (PET-OMat) chose its cut and starting positions, from which r²SCAN relaxed it, with its middle held. A reconstruction may have been missed, and no other thickness was tried."], "caution": "The crystal's structure or ground state is in some doubt; see the notes after the results.", "values": {"mean_surface_energy_J_per_m2": 1.44, "work_function_eV": [3.49, 3.45], "mean_tensile_surface_stress_averaged_over_directions_N_per_m": 1.2, "outer_atoms_move_out_from_slab_middle_A": [{"Sc": -0.17}, {"Zr": -0.06}]}, "structure": {"cell": {"a": 3.184, "c": 15.862}, "sites": [["Sc", "4f", "1/3", "2/3", 0.582], ["Zr", "2c", "1/3", "2/3", 0.25], ["O", "2a", 0, 0, 0]], "relaxed_in": "r²SCAN", "starting_structure": "a calculated one from the Alexandria database", "slab": {"atoms": 32, "thickness_A": 10.9, "surface_cell": {"a": 3.18, "b": 16.18, "gamma": 84.4}}}, "ground_state": {"method": "r²SCAN", "program": "dft", "energy_above_hull_meV_per_atom": 33, "magnetic_order": "antiferromagnetic"}, "notes_on_the_results": {"notes": ["Another cut of this face gives 1.41 J/m².", "The remaining notes are on the crystal's structure and ground state.", "Only some starts reach its moments, and DFT often gives such a metal moments that the real one lacks, so this one's may not be real."]}, "run_times": {"this_property": ["The learned potential PET-OMat, first guess at the structure, which DFT may not use (8 atoms): 7 s on 4 vCPUs (AMD EPYC).", "The learned potential PET-OMat, screening and relaxations of candidate slabs, 4 runs (at most 96 atoms): from 27 s (1 face) to 2.8 min (14 faces) on 16 vCPUs, summing to 5.6 min.", "r²SCAN relaxation in a fixed cell, 4 runs (spin-polarised, cell with vacuum): from 2.0 min (16 atoms, 84 k-points, 6 steps) to 12 min (64 atoms, 18 k-points, 7 steps) on 16 vCPUs, summing to 27 min.", "r²SCAN single point, 8 runs (spin-polarised): from 96 s (16 atoms, 170 k-points, cell with vacuum) to 12 min (64 atoms, 36 k-points, cell with vacuum) on 16 vCPUs, summing to 35 min.", "Together these used 18 vCPU-hours.", "These runs were for 4 cuts of its faces together."]}}